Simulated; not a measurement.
{"formula": "Sr2CaBi2Cu2O8", "space_group": "Ccc2", "property": "altermagnetism and spin splitting", "method": {"name": "r²SCAN+U+rVV10 (U = 3 eV on Cu)", "program": "dft", "known_error": "Its classing of a given order agreed with a second analysis for all 137 antiferromagnets in our tests, and r²SCAN overstated the largest splitting by 40% in the one metal that we set against photoemission (Yang et al., arXiv:2405.12575)."}, "notes": ["These values belong to the calculated collinear order, which may well not be the real one, and another order would have others.", "The splittings leave out spin–orbit coupling, and are between each band and the same band of the other spin at its k-point. A mean splitting is over a mesh of 251 k-points that is skewed to keep off the planes where symmetry allows no splitting. Bands are paired in order of energy, which understates a splitting where they cross.", "The remaining notes are on the crystal's structure and ground state.", "In our tests on ten oxides and oxychlorides of divalent Cu, the gap in r²SCAN with a U missed measured ones by 0.4 eV on average, and was from 1.0 too narrow to 0.4 too wide.", "r²SCAN+U+rVV10 can choose the wrong magnetic order, or give one to a crystal that really has none.", "Where Cu is beyond divalent, the gap and the moments can be false: r²SCAN with a U gave both to LaCuO₃, whose films are paramagnetic metals (Wang et al., arXiv:2504.07369, 2025)."], "caution": "Some of these results are doubtful; see the notes after them.", "values": {"is_altermagnet": true, "largest_spin_moment_within_a_sphere_μB": 0.56, "wave_type": "d", "mean_splitting_in_the_top_1_eV_of_filled_states_eV": 0.001, "mean_splitting_in_the_bottom_1_eV_of_empty_states_eV": 0.002, "largest_splitting_in_those_filled_states_eV": 0.005, "is_clearly_below_other_sorts_of_order": false, "best_other_order_less_best_altermagnet_meV_per_magnetic_atom": 0.0}, "structure": {"cell": {"a": 5.433, "b": 31.061, "c": 5.358}, "sites": [["Sr", "8d", 0.2462, 0.1451, 0], ["Ca", "4c", 0.25, 0.25, 0.0006], ["Bi", "8d", 0.231, 0.4478, 0.5326], ["Cu", "8d", 0.2496, 0.2989, 0.5004], ["O", "8d", 0.0003, 0.3013, 0.2501], ["O", "8d", 0.0005, 0.2003, 0.7509], ["O", "8d", 0.1459, 0.4444, 0.9249], ["O", "8d", 0.2214, 0.1159, 0.4958]], "relaxed_in": "r²SCAN+U+rVV10 (U = 3 eV on Cu)", "starting_structure": "a calculated one from the Alexandria database"}, "ground_state": {"method": "r²SCAN+U+rVV10", "program": "dft", "energy_above_hull_meV_per_atom": 20, "magnetic_order": "antiferromagnetic"}, "notes_on_the_results": {"notes": ["In the calculated order, spins are opposed in all of the Cu–Cu pairs at 3.04 Å and in all at 3.82 Å. The real crystal's pattern can be another.", "It is an altermagnet, of d-wave type. No translation or inversion takes one spin's atoms to the other's, but a twofold rotation does. So the two spins' bands are split, with a sign that changes across two surfaces through Γ. Of the orders that were searched, the best that isn't an altermagnet lies within 1 meV per Cu of it, which is too close to rank. That compares the best order of each sort on the structure and k-points of the search's rougher runs, and so leaves out what each gains by relaxing. The two oppose about the same shares of the near pairs of spins, so a list of orders by those shares may show them as one. An order that alternates from cell to cell is no altermagnet. For each of the 5 distinct ways to double the cell, the one that is most like this order was also run, with no atom moved from this order's own relaxed structure. The lowest of those, which alternates across the (010) planes, lies within 1 meV per Cu of it, which is too close to rank. The energy that is given for the best other order counts the lowest of the doubled cells too."]}, "run_times": {"this_property": ["r²SCAN+U+rVV10 single point with band energies (30 atoms, 96 k-points, bands at 125 k-points, spin-polarised): 2.4 min on 16 vCPUs (AMD EPYC).", "r²SCAN+U+rVV10 single point, 6 runs (spin-polarised): from 49 s (30 atoms, 72 k-points) to 1.8 min (60 atoms, 36 k-points) on 16 vCPUs (AMD EPYC), summing to 7.7 min.", "Together these used 2.7 vCPU-hours."]}}